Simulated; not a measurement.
{"property": "core-level binding energies and their shifts (XPS)", "surface": "Ir(111), with a quarter layer of O in fcc hollows (2×2)", "species": "Si2Cl6 (hexachlorodisilane), adsorbed whole. 1 of its Cl is bonded to 1 Ir of the surface.", "structure_from": "r²SCAN+rVV10 in our DFT code relaxed it, after a search with a learned potential. It's the lowest structure found in which the adsorbate stays whole, but the search also met a lower product of a reaction. In that functional it lies at -0.99 eV from the clean slab and the free adsorbate.", "series": ["Core levels after adsorption of Si2Cl6 on metals with adsorbed O, changing the metal, with its usual cover of O"], "slab": "The slab was cut from the bulk crystal, with 4 atomic layers. The lowest 2 are held at the bulk's places. Here its cell has 64 Ir, 4 O, 2 Si and 6 Cl in all, on 1.02 nm², which makes 0.98 of the added species per nm².", "definition": "A binding energy is the energy that takes one electron out of that atom's core shell, with the other electrons relaxed and the nuclei held, as in the main line of an X-ray photoelectron spectrum (XPS). It counts from the Fermi level. For a shift from a gas, the clean face's work function is added. A shift is this line less the other, so that a positive one is a higher binding energy. Its initial-state part is the change in the depth of the shell's Kohn–Sham level without a hole, and its final-state part is the rest, which is negative where the hole is better screened. Satellites, multiplets and vibrations are left out.", "method": "Plane-wave PAW DFT in VASP 6.6.1, in r²SCAN, RPBE and PBEsol, all on that one structure, with a cutoff of 450 eV, real-space projectors, Gaussian smearing of 0.15 eV, a shifted 3×3 mesh, and the Coulomb kernel cut off across the vacuum. The PAW files are Ir, O, Si_GW and Cl_GW. Each energy is the difference of two self-consistent total energies, with and without the hole (ΔSCF). The hole is spherical and has no spin, and the rest of the core is frozen. The runs have no spin. The electron goes to the Fermi level. Our own classical correction, for a charge and its mirror image with the calculated dipole, takes out the repulsion of the hole's periodic images. Charges are Bader's, from critic2, and count the hole's own. They're only a rough guide to a shift, since a hole makes its atom's basin swell, and the border between two atoms of one element moves easily. So a species' gain of Bader electrons overstates what the hole draws from the slab, most of all where its atom is bonded to the surface. A bond here is a distance within about 0.4 Å of the sum of two covalent radii.", "scale": "The calculation gives only differences, so each functional is made to match one measured line of each element, which no shift depends on: Si 2p3/2 at 107.1 eV in SiH4 gas (our estimate from the 107.3 eV that Ozaki et al., 2016 give for Si 2p, which we take for the doublet's centre); Cl 2p3/2 at 207.39 eV in HCl gas (as given by Beach, 1985); Ir 4f7/2 at 60.8 eV from the Fermi level in iridium (as given by the X-Ray Data Booklet).", "known_errors": "Our lab check was on faces of metals, clean and with atoms or small molecules. r²SCAN missed 19 measured shifts of the substrate's own top atoms by 0.07 eV on average, or 20% of their mean size (RPBE by 0.06 eV and PBEsol by 0.06 eV), and by 0.1 at most, and had the right sign in 15 of the 15 of 0.2 eV or more. It missed 34 binding energies by 0.20 eV on average, or 0.05% (RPBE by 0.26 eV and PBEsol by 0.27 eV), and by 0.7 at most. In a change of those from one species or surface to another it missed by 0.29 eV, or 23% of the changes' mean size. That met our own marks. It had no case like this one, with such a species on this sort of substrate, so these values' errors may be larger. On the molecules by which we chose the PAW files, r²SCAN's shifts differed on average from those of all-electron PySCF, whose whole core relaxes, by 0.18 eV for Si (7%; 6 molecules; 0.11 eV in the final-state part alone) and 0.09 eV for Cl (3%; 7 molecules; 0.03 eV in the final-state part alone). No all-electron calculation has tested the frozen core of Ir. In tests on Al, Cu or Ru, a line moved by 0.02 eV on average and 0.07 at most with the holes twice as far apart, at the same coverage (6 holes, in PBEsol); by 0.01 eV on average and 0.02 at most with a finer k-mesh (6 holes, in PBEsol); by 0.04 eV on average and 0.14 at most with a cutoff of 600 eV and exact projectors (6 holes, in r²SCAN). At the top of a tall species the holes' distance moved one by 0.11 eV. No thicker slab of a metal was tested. No shift of a surface species from a free molecule was checked against measurements, and such a one also has the error of the face's vacuum level. The lines are for this coverage, and include the field of the species in the other cells. In three PBEsol tests outside metals, a quarter of the coverage moved a line by 0.14 to 0.37 eV, or 14 to 27% of the species' change to the vacuum level. A line also depends on its structure: bonds 0.02 Å shorter moved one molecule's Hf 4f by 0.22 eV.", "substrate": {"about": "Its own lines are of a hole in a supercell of 64 atoms of the bulk crystal, at the slab's calculated lattice. The scales' crystals have lattices of their own, so even a pure metal's line can differ a little from the one that sets its scale.", "binding_energy_eV": {"Ir 4f7/2": {"r²SCAN": 60.81, "RPBE": 60.81, "PBEsol": 60.81}}, "clean_face's_work_function_eV": {"r²SCAN": 5.71, "RPBE": 5.47, "PBEsol": 5.73}, "work_function_with_the_species_in_r²SCAN_eV": 5.31}, "lines": [{"line": "Si 2p3/2", "atom": "Si1", "which_is": "Si in Si2Cl6, bonded to 3 Cl and Si", "atoms_like_it_with_itself": 2, "bond_lengths_ang": {"Cl": [2.03, 2.04, 2.04], "Si": [2.37]}, "height_over_the_clean_face's_outermost_heavy_atom_ang": 3.0, "binding_energy_eV": {"r²SCAN": 102.56, "RPBE": 102.43, "PBEsol": 102.35}, "shifts": [{"from": "free Si2Cl6's Si bonded to 3 Cl and Si", "eV": {"r²SCAN": -0.91, "RPBE": -1.05, "PBEsol": -0.96}, "initial-state_part_in_r²SCAN_eV": 0.6, "final-state_part_in_r²SCAN_eV": -1.51}], "in_r²SCAN": {"bader_charge_without_and_with_the_hole_e": [2.25, 1.32], "species'_gain_of_bader_electrons_with_the_hole": 0.52, "range_of_the_like_atoms'_initial-state_shifts_from_this_one_eV": [0.0, 0.13], "correction_for_the_hole's_images_already_included_eV": -0.11}}, {"line": "Cl 2p3/2", "atom": "Cl2", "which_is": "Cl in Si2Cl6, bonded to Si, and to Ir of the surface", "atoms_like_it_with_itself": 1, "bond_lengths_ang": {"Si": [2.09], "surface Ir": [2.71]}, "height_over_the_clean_face's_outermost_heavy_atom_ang": 1.5, "binding_energy_eV": {"r²SCAN": 199.59, "RPBE": 199.58, "PBEsol": 199.53}, "shifts": [{"from": "free Si2Cl6's Cl bonded to Si", "eV": {"r²SCAN": -1.15, "RPBE": -1.28, "PBEsol": -1.16}, "initial-state_part_in_r²SCAN_eV": 1.07, "final-state_part_in_r²SCAN_eV": -2.22}], "in_r²SCAN": {"bader_charge_without_and_with_the_hole_e": [-0.68, -0.07], "species'_gain_of_bader_electrons_with_the_hole": 0.38, "correction_for_the_hole's_images_already_included_eV": -0.07}}, {"line": "Cl 2p3/2", "atom": "Cl3", "which_is": "Cl in Si2Cl6, bonded to Si", "atoms_like_it_with_itself": 5, "bond_lengths_ang": {"Si": [2.03]}, "height_over_the_clean_face's_outermost_heavy_atom_ang": 4.5, "doubt": "The hole draws much of an electron from the slab, although it lies over 4 Å above the surface. That state may be weak in a spectrum, whose main line would then lie higher.", "binding_energy_eV": {"r²SCAN": 199.87, "RPBE": 199.85, "PBEsol": 199.75}, "shifts": [{"from": "free Si2Cl6's Cl bonded to Si", "eV": {"r²SCAN": -0.88, "RPBE": -1.02, "PBEsol": -0.93}, "initial-state_part_in_r²SCAN_eV": 0.48, "final-state_part_in_r²SCAN_eV": -1.36}], "in_r²SCAN": {"bader_charge_without_and_with_the_hole_e": [-0.72, -0.05], "species'_gain_of_bader_electrons_with_the_hole": 0.5, "range_of_the_like_atoms'_initial-state_shifts_from_this_one_eV": [-0.15, 0.13], "correction_for_the_hole's_images_already_included_eV": -0.26}}, {"line": "Ir 4f7/2", "atom": "Ir4", "which_is": "surface Ir bonded to 9 Ir, and to Cl of the species", "atoms_like_it_with_itself": 1, "bond_lengths_ang": {"Ir": "2.70 to 2.73", "species Cl": [2.71]}, "height_over_the_clean_face's_outermost_heavy_atom_ang": -1.2, "binding_energy_eV": {"r²SCAN": 60.21, "RPBE": 60.22, "PBEsol": 60.25}, "shifts": [{"from": "the substrate's own line", "eV": {"r²SCAN": -0.6, "RPBE": -0.59, "PBEsol": -0.56}, "initial-state_part_in_r²SCAN_eV": -0.58, "final-state_part_in_r²SCAN_eV": -0.02}], "in_r²SCAN": {"bader_charge_without_and_with_the_hole_e": [0.01, -0.15], "correction_for_the_hole's_images_already_included_eV": 0.0}}], "agreement_of_the_functionals": {"shifts_whose_sign_they_agree_on": 4, "shifts_whose_sign_they_disagree_on": 0, "their_mean_span": "0.11 eV, or 13% of the shifts' mean size"}, "clean_face's_top_atoms'_binding_energies_in_r²SCAN_eV": ["Ir bonded to O and 9 Ir, 1.2 Å deep: 60.71", "Ir bonded to 9 Ir, 1.3 Å deep: 60.08", "Ir bonded to 12 Ir, 3.4 Å deep: 60.88"], "structure": {"about": "In Å, with z along the outward normal. The atoms with lines are numbered, and the rest of the species and the slab's nearest atoms follow.", "cell_ang": [[10.844, 0.0, 0.0], [-5.422, 9.391, 0.0], [0.0, 0.0, 23.0]], "atoms": ["Si1 0.00 0.00 0.00", "Cl2 2.81 -2.05 -1.49", "Cl3 1.96 -2.54 1.58", "Ir4 2.79 -2.27 -4.20", "Si 1.15 -2.06 -0.22", "Cl -0.14 -3.52 -0.78", "Cl -1.92 -0.17 -0.64", "Cl -0.05 0.39 2.00", "Cl 0.94 1.57 -0.90", "Ir 2.81 -3.83 -6.40", "Ir 1.45 -1.50 -6.42", "Ir 4.16 -1.50 -6.40", "Ir 0.08 -2.35 -4.19", "Ir 1.51 0.12 -4.19", "Ir 1.38 -4.60 -4.17", "Ir 4.22 -4.59 -4.17", "Ir 5.52 -2.34 -4.17", "Ir 4.10 0.12 -4.17", "O 0.12 -0.73 -2.95", "O 2.80 -5.40 -2.97", "O 5.51 -0.71 -2.97", "Ir 0.09 2.42 -4.24"]}, "run_times": ["the ground state of a slab in VASP, in PBEsol and then RPBE and then r²SCAN (76 atoms): 2,150 s on 16 vCPUs (AMD EPYC).", "a core hole of a slab in VASP, in PBEsol and then RPBE and then r²SCAN, 4 runs (76 atoms): 1,948 to 4,476 s each on 16 vCPUs (AMD EPYC, Intel Xeon)."]}